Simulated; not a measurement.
{"property": "XPS core-level shifts at a defect", "host": "β-Ga₂O₃", "formula": "Ga2O3", "space_group": "C2/m", "defect": "Sn on a site of Ga next to an interstitial H", "symbol": "Sn_Ga–H_i(0)", "charge": 0, "series": ["Core-level shifts of Sn in β-Ga₂O₃", "Core-level shifts of the host's atoms around a guest on a site of Ga next to an interstitial H in β-Ga₂O₃"], "method": "Every value is calculated by DFT, and not measured, in the plane-wave PAW program VASP 6.6.1. The cell has 170 sites, on a lattice from r²SCAN in our DFT code, with one mean-value k-point, a cutoff of 410 eV, a finer grid for the density than usual and the PAW files Ga_d_GW, H, O and Sn_d. The start is the lowest state of this charge in an earlier search of many sites, shapes and spins, in r²SCAN and HSE06. Its relaxation is in the meta-GGA r²SCAN, as a closed shell. That state's bonds, charges and core levels are used to choose at most three atoms, within 5.5 Å of the defect. On that structure, r²SCAN, the screened hybrid HSE06 and the GGA PBEsol give each one's binding energy as the difference of two total energies (ΔSCF), without and with a whole core hole. Its electron leaves the cell, the valence electrons relax, and the atoms and the other core electrons are held. The hole has no spin, and there is no spin–orbit coupling. Such an energy holds a constant of the PAW file, so only its shift is given, from a reference in the same supercell. Our own code aligns each cell with the perfect one by its far atoms' core levels, and takes out the potential of a charged defect's images, as Kumagai and Oba's point charges (Phys. Rev. B 89, 195205) in the crystal's calculated static permittivity. Bader charges are from critic2, with the smooth valence density summed in the whole density's basins, so they can differ from all-electron ones. The warm-ups start from neutral atoms' density, which in a charged cell draws a harmless warning from VASP's mixer (BRMIX).", "definitions": "A positive shift is to a higher binding energy. It's that between two peaks of one sample, with one Fermi level, in the limit of few defects. A defect that moves the Fermi level also moves all the peaks together, which isn't counted. A charged defect's own potential is counted, with no screening by free carriers or by a nearby defect of the other sign. The initial-state part is from the Kohn–Sham core level in the ground state, and the screening part is the rest, which is negative where the electrons screen the hole better than at the reference. The final state is the one that an SCF with a closed shell reached, and there are no satellites, widths or intensities. Few atoms lie beside a dilute defect, so a shift doesn't show that its peak could be seen. A small v is a vacancy.", "lab_check": "This method missed its lab check, whose mark was a mean miss of 25%. On 36 shifts of a host's atom with one or two known bonds changed, r²SCAN's mean miss was 0.63 eV, or 56% of the measured shifts' mean size (59% in HSE06 and 52% in PBEsol). Of the 34 that were measured at 0.3 eV or more, it gave 33 the right sign and 1 almost no shift, but it gave the smaller shift of Si–H in silicon the wrong sign. All are lines of O, C, Si, Ge or As, so no metal's line was checked, and none was measured at a lone defect in a bulk crystal. They are of the same bond at a surface, at an interface or in a film, where its strain, screening and charge differ. Our shift was too large in 13 of the 14 where our defect was charged (mostly O–H), and too small in 15 of the 22 where it was neutral. On 6 shifts between two forms of a guest, mostly in heavily doped or implanted samples, r²SCAN's mean miss was 2.55 eV (89%), with every sign right. Most of that miss is from two shifts in SiO₂ between forms of opposite charge, which it made about 2.5 times too large.", "known_error": "In our tests in r²SCAN, a cell about twice as large moved 35 shifts at 16 charged defects by a mean 0.02 eV (1.5% of their mean size) and at most 0.08, and 12 shifts at 6 neutral ones by a mean 0.04 eV (6%) and at most 0.15, at a deep defect in silicon. A cutoff of 600 eV with harder PAW files for the light elements moved 20 shifts by a mean 0.01 eV (0.7%). Like atoms' core levels in the perfect cells differ by up to 0.04 eV, and mostly by under 0.01, so a shift of under 0.1 eV means little. Searching 61 defects again, with three times the random moves, found a lower state at 7 of their 183 stable charges (4%).", "notes": ["H has no core level."], "lines": [{"line": "Sn 3d", "atom": "Sn1", "which": "the defect's own Sn", "neighbours_in_r²SCAN": "6 O at 2.02 to 2.12 Å", "Bader_charge_in_r²SCAN_e": 2.54, "against": "the line of Sn_Ga(+1) in the same crystal", "shift_eV": {"r²SCAN": -0.36, "HSE06": -0.37, "PBEsol": -0.36}, "agreement_between_methods": "The three methods agree on the sign. They span 0.01 eV, or 3% of their mean size.", "parts_in_r²SCAN_eV": {"initial_state": -0.34, "screening": -0.02}, "alignment_and_images_included_in_r²SCAN_eV": -0.28, "reference_sites_in_r²SCAN": [{"neighbours": "6 O at 2.02 to 2.10 Å", "Bader_charge_e": 2.56}]}, {"line": "O 1s", "atom": "O7", "which": "the O whose bonds the defect changes most, or one of several such, which is on or near a site of its own, 2.0 Å from the nearest part of the defect", "neighbours_in_r²SCAN": "2 Ga at 1.86 Å and 1 Sn at 2.03 Å", "Bader_charge_in_r²SCAN_e": -1.3, "against": "the line of O on the same kind of site in the perfect crystal", "shift_eV": {"r²SCAN": 0.4, "HSE06": 0.4, "PBEsol": 0.35}, "shift_from_the_mean_line_of_all_its_sites_eV": {"r²SCAN": 0.52, "HSE06": 0.53, "PBEsol": 0.46}, "agreement_between_methods": "The three methods agree on the sign. They span 0.05 eV, or 13% of their mean size.", "parts_in_r²SCAN_eV": {"initial_state": 0.45, "screening": -0.05}, "alignment_and_images_included_in_r²SCAN_eV": 0.1, "reference_sites_in_r²SCAN": [{"share": 0.33, "neighbours": "4 Ga at 1.87 to 2.08 Å", "Bader_charge_e": -1.31, "shift_from_the_mean_eV": 0.1}, {"is_this_atom's": true, "share": 0.33, "neighbours": "3 Ga at 1.84 to 1.94 Å", "Bader_charge_e": -1.3, "shift_from_the_mean_eV": 0.12}, {"share": 0.33, "neighbours": "3 Ga at 1.84 to 1.94 Å", "Bader_charge_e": -1.3, "shift_from_the_mean_eV": -0.22}]}, {"line": "Ga 2p", "atom": "Ga4", "which": "the Ga whose bonds the defect changes most, or one of several such, which is on or near a site of its own, 1.7 Å from the nearest part of the defect", "neighbours_in_r²SCAN": "1 H at 1.70 Å and 4 O at 1.88 to 1.90 Å", "Bader_charge_in_r²SCAN_e": 1.86, "against": "the line of Ga on the same kind of site in the perfect crystal", "shift_eV": {"r²SCAN": -0.52, "HSE06": -0.53, "PBEsol": -0.5}, "shift_from_the_mean_line_of_all_its_sites_eV": {"r²SCAN": -0.48, "HSE06": -0.49, "PBEsol": -0.43}, "agreement_between_methods": "The three methods agree on the sign. They span 0.03 eV, or 6% of their mean size.", "parts_in_r²SCAN_eV": {"initial_state": -0.37, "screening": -0.15}, "alignment_and_images_included_in_r²SCAN_eV": 0.1, "reference_sites_in_r²SCAN": [{"is_this_atom's": true, "share": 0.5, "neighbours": "4 O at 1.84 to 1.87 Å", "Bader_charge_e": 1.91, "shift_from_the_mean_eV": 0.04}, {"share": 0.5, "neighbours": "6 O at 1.94 to 2.08 Å", "Bader_charge_e": 2.0, "shift_from_the_mean_eV": -0.04}]}], "structure_in_r²SCAN": {"shape": "One Sn lies on a 6-fold site of Ga, with 6 O at 2.02 to 2.12 Å. One H lies between the sites, with 2 Ga at 1.70 Å. Those two atoms are 2.71 Å apart. The site of Ga that holds Sn is of kind 2 of 2, which has 6 O at 1.94 to 2.07 Å in the perfect crystal.", "largest_force_eV_per_Å": 0.02, "triplet_above_the_closed_shell_at_this_structure_and_k_point_eV": 2.81, "nearest_and_most_shifted_atoms": {"columns": "atom, x, y and z (Å from the defect's middle), Bader charge (e), and initial-state shift (eV; Ga 2p, O 1s and Sn 3d) from its own site in the perfect crystal, or for one of the defect's own atoms from its reference", "rows": ["Sn1 -0.427 0.000 1.287 +2.54 -0.34", "H2 0.427 0.001 -1.286 -0.46 –", "Ga3 -0.490 -1.373 -1.675 +1.86 -0.37", "Ga4 -0.491 1.375 -1.677 +1.86 -0.37", "O5 -0.129 -1.659 0.172 -1.29 +0.09", "O6 -0.131 1.659 0.171 -1.29 +0.09", "O7 -2.422 0.004 0.914 -1.30 +0.45", "O8 1.533 0.000 1.961 -1.31 +0.38", "O9 2.538 0.003 -1.117 -1.30 -0.13", "O10 -0.589 1.527 2.748 -1.31 +0.33", "O11 -0.587 -1.526 2.750 -1.31 +0.31", "O12 -1.734 0.002 -1.996 -1.30 -0.66", "O13 0.836 -1.560 -3.028 -1.30 -0.24", "O14 0.838 1.563 -3.026 -1.30 -0.24", "Ga15 2.712 -1.526 -2.294 +2.00 -0.04", "Ga16 2.716 1.531 -2.291 +2.00 -0.03", "Ga17 -3.550 0.006 -2.256 +1.99 -0.26"]}, "references": {"Sn_Ga(+1)": "One Sn lies on a 6-fold site of Ga, with 6 O at 2.02 to 2.10 Å. The site of Ga that holds Sn is of kind 2 of 2, which has 6 O at 1.94 to 2.07 Å in the perfect crystal."}, "primitive_cell_Å": ["0.0000 3.0398 0.0000", "-1.3888 0.0000 5.6410", "6.1283 -1.5199 0.0022"], "supercell_matrix": [[-2, -2, -1], [-4, 1, 0], [1, -1, -2]], "nearest_image_Å": 12.6}, "run_times": ["r²SCAN relaxation in VASP, with core levels and a triplet's single point, 2 runs (170 to 171 atoms): 1,281 to 2,607 s each on 16 vCPUs (AMD EPYC, Intel Xeon).", "r²SCAN relaxation of the perfect cell in VASP, with core levels (170 atoms): 1,010 s on 16 vCPUs (AMD EPYC).", "r²SCAN single point in VASP, and its Bader charges in critic2, 3 runs (170 to 171 atoms): 527 to 787 s each on 16 vCPUs (AMD EPYC, Intel Xeon).", "r²SCAN single points without a core hole and with each, in VASP, from a semilocal warm-up, 4 runs (170 to 171 atoms): 1,402 to 2,180 s each on 16 vCPUs (AMD EPYC).", "HSE06 single point without a core hole, in VASP, from a semilocal warm-up, 3 runs (170 to 171 atoms): 2,408 to 3,447 s each on 16 vCPUs (AMD EPYC).", "HSE06 single point with a core hole, in VASP, from a semilocal warm-up, 9 runs (170 to 171 atoms): 2,048 to 3,214 s each on 16 vCPUs (AMD EPYC, Intel Xeon).", "PBEsol single points without a core hole and with each, in VASP, from a semilocal warm-up, 4 runs (170 to 171 atoms): 679 to 1,224 s each on 16 vCPUs (AMD EPYC).", "PBEsol single point without a core hole, in VASP, from a semilocal warm-up (170 atoms): 371 s on 16 vCPUs (AMD EPYC)."]}